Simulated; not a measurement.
{"formula": "Sc6NiSb2", "space_group": "P-62m", "property": "Bader charges", "method": {"name": "r²SCAN, with Bader's analysis of the density", "program": "our DFT code", "known_error": "In our tests on over 100 crystals, our DFT code's and VASP's mean charges of an element differed by 0.01 e in the median, and by about 0.3 e at most, in perchlorates, where our DFT code's match a calculation with all the electrons."}, "notes": ["Sites are numbered by element in the order of the structure's list, and are given only where an element's atoms differ by 0.05 e or more.", "A Bader charge is not an oxidation state: in a salt it's usually smaller, and in an alloy it also counts how the atoms share the space.", "Our own script averages the atoms' charges, and gives any maximum of the density on a bond between two like atoms of a non-metal or metalloid to those atoms.", "Electrons between the atoms, as in an electride, count as an atom's unless the density has a maximum there.", "The values leave out spin–orbit coupling.", "The remaining notes are on the crystal's structure and ground state.", "r²SCAN can give a metal moments that are too large, or that the real one lacks, and can choose the wrong order."], "values": {"mean_charges_e": {"Sc": 1.28, "Ni": -3.2, "Sb": -2.24}, "charges_of_unlike_sites_e": {"Sc1": 1.3, "Sc2": 1.25}, "mean_basin_volumes_Å3": {"Sc": 14.1, "Ni": 34.3, "Sb": 39.4}}, "structure": {"cell": {"a": 7.696, "c": 3.855}, "sites": [["Sc", "3f", 0.3977, 0, 0], ["Sc", "3g", 0.7641, 0, 0.5], ["Ni", "1a", 0, 0, 0], ["Sb", "2d", "1/3", "2/3", 0.5]], "relaxed_in": "r²SCAN", "starting_structure": "a calculated one from the Open Quantum Materials Database"}, "ground_state": {"method": "r²SCAN", "program": "our DFT code", "energy_above_hull_meV_per_atom": 9, "magnetic_order": "ferromagnetic"}, "run_times": {"this_property": ["Our DFT code, r²SCAN single point with Bader charges (9 atoms, 624 k-points, spin-polarised): 2.5 min on 4 vCPUs (AMD EPYC)."]}}